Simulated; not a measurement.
{"formula": "GeAsP", "space_group": "C2", "property": "spontaneous polarisation and its reversal", "method": {"name": "r²SCAN+rVV10, with a search for a non-polar structure from which the Berry phase could be followed, at 0 K", "program": "The DFT code, with our own scripts for that search", "known_error": "In our tests on eight crystals a second program repeated the reference's energy within about 4 meV per atom, but those references all had sound paths to their crystals, and lay less than 200 meV per atom above them."}, "notes": ["The reference was relaxed with its symmetry held, and is given with its own axes, origin and order of sites.", "The search went on to far references, which take a large shear, or a shift of over 1.2 Å for some atom or 0.56 Å as a root mean square.", "Of six far references that were found, DFT was given only the two that a learned potential, PET-OMat, chose after relaxing each itself. No value here is the potential's.", "References were sought only in the crystal's primitive cell. An antipolar order that needs a larger cell wasn't tried, and could lie far lower, even below the crystal.", "The remaining notes are on the crystal's structure and ground state.", "The gap in r²SCAN+rVV10 is typically 20 to 30% too narrow, by our tests."], "caution": "Some of these results are doubtful; see the notes after them.", "structure": {"cell": {"a": 12.807, "b": 5.036, "c": 5.041, "beta": 110.36}, "sites": [["Ge", "4c", 0.2499, 0, 0.246], ["As", "4c", 0.1217, 0.6594, 0.2969], ["P", "4c", 0.1329, 0.3314, 0.9783]], "relaxed_in": "r²SCAN+rVV10", "starting_structure": "a calculated one from the Alexandria database"}, "values": {"spontaneous_polarisation_μC_per_cm2": null, "switching_barrier_upper_bound_meV_per_atom": null, "polar_well_depth_upper_bound_meV_per_atom": null, "ideal_switching_field_upper_bound_MV_per_cm": null, "reference_energy_above_the_crystal_meV_per_atom": 421, "reference_structure": {"space_group": "I2_12_12_1", "cell": {"a": 4.872, "b": 4.872, "c": 12.096}, "sites": [["Ge", "4b", 0.25, 0.0061, 0], ["As", "4c", 0, 0.25, 0.3643], ["P", "4c", 0, 0.25, 0.8745]]}}, "ground_state": {"method": "r²SCAN+rVV10", "program": "dft", "energy_above_hull_meV_per_atom": 60, "magnetic_order": "none"}, "notes_on_the_results": {"notes": ["No polarisation or barrier is given. The reference is a non-polar structure halfway to the reversed crystal, but it has no gap, or one under 0.15 eV, in r²SCAN+rVV10 (whose gaps are usually too narrow). Each atom is taken straight to a nearby place of its kind in the reversed copy, so routes on which a group turns far, and most on which layers slide, aren't tried.", "The reference lies so high that it says little of how firmly the crystal is polar, and no depth is given for the polar well.", "A far one, in space group I2_12_12_1, lies 387 meV per atom above the crystal. It gives no polarisation, since it has no gap, or one under 0.15 eV, in r²SCAN+rVV10 (whose gaps are usually too narrow).", "A far one, in space group C222, lies 446 meV per atom above the crystal. It gives no polarisation, since it has no gap, or one under 0.15 eV, in r²SCAN+rVV10 (whose gaps are usually too narrow)."]}, "run_times": {"this_property": ["r²SCAN+rVV10 relaxation, 3 runs (6 atoms): from 14 s (64 k-points, 9 steps) to 28 s (64 k-points, 21 steps) on 4 vCPUs (AMD EPYC), summing to 60 s.", "r²SCAN+rVV10 relaxation, 7 runs (6 atoms): from 6 s (256 k-points, 2 steps) to 27 s (720 k-points, 11 steps) on 16 vCPUs (AMD EPYC), summing to 1.7 min.", "The learned potential PET-OMat, screening of polarisation-switching paths (6 atoms, 6 paths): 27 s on 4 vCPUs (AMD EPYC).", "r²SCAN+rVV10 single point (6 atoms, 720 k-points): 15 s on 4 vCPUs (AMD EPYC).", "Together these used 34 vCPU-minutes."]}}